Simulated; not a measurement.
{"material": "amorphous SiO₂/largely crystalline HfO₂ with an oxide layer of 75% W and 25% Lu", "family": "dipole layers between amorphous silica and largely crystalline hafnia", "design": {"dopant": "Lu", "codopant": "W", "share": 75}, "added_cations_1e14_per_cm2": {"Lu": 1.81, "W": 5.44}, "method": "Learned potentials made this structure. NEP89 quenched the two films, and PET-MAD relaxed them, and then, with every mass set to 25 u, melted the middle of the stack at 5000 K, held it at 3200 K for 4.5 ps, cooled it to 1400 K in 9 ps and then to 100 K, and relaxed it. r²SCAN at 500 eV (PAW, Γ point, dipole correction) then relaxed it for up to 12 steps, towards 0.12 eV/Å. Atoms tagged 0 stayed where the potentials put them, and those tagged 2 moved as one body. The undoped stacks' and crystalline oxides' values were calculated beforehand in the DFT code, with the same PAW files. A threshold shift is the vacuum step of a blank, which is the same stack with a layer of HfO₂, less this stack's.", "check_against_measurements": "This method missed its check: for six elements, differences between mean shifts were 0.32 V off, where 0.25 was allowed and predicting no change gives 0.44. That supports a large change's direction, and not its size. The other quantities are unchecked. No measured shift was compared for Lu. No measured shift was compared for W.", "limits": "There is no silicon channel, gate metal or fixed charge, and the layer was put at the interface by hand. The potentials have no explicit long-range electrostatics. PET-MAD's energies favour large dipoles more than r²SCAN's do, so it probably exaggerates differences between layers. The slab's free faces can set its gap. The melt's height is fixed by an assumed volume for each oxide, which the added thickness mostly repeats.", "note": "This is one small glass. Its step scatters from glass to glass by 0.6 to 1.2 V, depending on the layer, so only the mean of many is a prediction. A state's shares are as the DFT code divides it among the atoms, and another division would give other shares.", "zero_of_the_shifts": "The blank only adds HfO₂ to HfO₂, which should shift nothing, yet its vacuum step lies 0.26 ± 0.05 V from that of the stack with no layer, for an unknown cause. So the zero of these shifts is unsure by about that much, and those from the blank were mostly more negative than the measured ones. This layer's mean shift is negative from the blank and positive from the stack with no layer, so the calculation doesn't show which way it moves a threshold.", "threshold_shift_of_all_cells_V": {"mean": -0.038, "standard_error": 0.074, "cells": 126, "mean_from_the_stack_with_no_layer": 0.243}, "r2SCAN": {"vacuum_step_hafnia_less_silica_eV": -2.031, "slab_gap_eV": 2.088, "highest_filled_state_shares": {"O": 0.9, "Si": 0.04, "Hf": 0.0, "Lu": 0.06, "W": 0.0}, "lowest_empty_state_shares": {"O": 0.39, "Si": 0.01, "Hf": 0.03, "Lu": 0.0, "W": 0.57}, "threshold_shift_V": 0.255, "largest_force_left_eV_per_angstrom": 0.081, "dopants": {"Lu": {"effective_coordination_number": 5.05, "oxygen_bond_angstrom": 2.165, "share_of_its_oxygens_on_Si": 0.42, "share_of_its_oxygens_on_Hf": 0.33}, "W": {"effective_coordination_number": 4.47, "oxygen_bond_angstrom": 1.835, "share_of_its_oxygens_on_Si": 0.25, "share_of_its_oxygens_on_Hf": 0.46}}, "Si_O_Si_bridges": 41, "oxygens_on_one_Si": 14, "O_O_bonds": 0}, "structure_from_the_learned_potentials": {"cell_angstrom": [10.5, 10.5, 31.0], "elements": "O O Si O Si Si Si O O O O Si O O O O O O O Si O Si O Si O Si Si O O Si O Si O O O O O Si O O Si O Si Si O O Si O O O O Si Si O O O Si O Si O O O O O O O O Si O Si Si O O O O O Hf O O Hf Hf Hf O O Hf O O O O O Hf O O Hf Hf Hf Hf O O O O O Hf O Hf O O O Hf O O O O O O O Hf Hf Hf Hf Hf O Hf Hf O O O O O O Hf O O Hf O O O Hf O O Hf O O O O O Lu O O O O O O O W O W O W O O O O O W O O O W O Lu W O", "tags": "10101110010010010110101010010010010000111011101000000100111001110110001011212111111121122221121212111121122121122222111111212111111121111221111111111111111111111111111111111", "positions_angstrom": [[0.299, 7.923, 14.38], [4.858, 1.587, 7.818], [4.93, 6.794, 9.712], [4.294, 5.002, 6.896], [0.674, 1.283, 13.406], [3.397, 1.744, 11.782], [0.81, 6.587, 13.624], [9.667, 4.363, 6.3], [8.791, 8.791, 8.444], [3.903, 3.189, 12.042], [9.619, 6.216, 7.964], [8.195, 3.984, 6.921], [4.283, 5.817, 10.755], [8.882, 0.385, 5.349], [7.023, 5.058, 6.565], [8.568, 5.39, 10.611], [2.601, 3.229, 6.084], [2.057, 1.524, 12.675], [9.154, 2.886, 10.806], [2.325, 1.642, 6.185], [0.743, 5.284, 14.56], [7.65, 1.052, 6.195], [2.376, 6.766, 13.196], [9.894, 7.629, 8.7], [5.519, 6.864, 12.955], [5.708, 5.776, 7.153], [1.197, 8.036, 6.424], [6.292, 9.346, 12.802], [0.794, 8.129, 8.022], [0.125, 5.529, 6.87], [5.816, 7.938, 10.543], [8.999, 10.402, 8.45], [2.305, 1.253, 7.788], [0.015, 3.937, 16.598], [0.942, 1.291, 5.443], [7.701, 0.554, 7.747], [5.988, 5.991, 8.74], [3.509, 1.893, 8.695], [2.117, 2.606, 19.942], [7.977, 7.492, 12.056], [0.867, 3.837, 15.183], [0.524, 9.231, 5.572], [6.41, 7.887, 12.037], [0.302, 9.221, 15.311], [0.657, 6.805, 17.094], [8.339, 3.732, 8.518], [3.463, 3.537, 16.622], [3.242, 3.494, 8.705], [4.696, 9.592, 7.261], [5.389, 7.23, 6.491], [7.774, 2.646, 6.142], [4.857, 0.524, 6.56], [4.173, 8.086, 7.169], [6.615, 3.642, 10.616], [3.883, 7.493, 8.662], [3.593, 0.827, 5.576], [8.08, 3.921, 10.108], [3.919, 8.747, 13.9], [9.183, 6.651, 11.356], [1.544, 5.079, 7.53], [6.196, 0.616, 5.662], [5.873, 9.825, 15.422], [3.36, 1.33, 10.204], [10.019, 7.524, 10.294], [0.556, 6.672, 5.804], [8.922, 0.39, 10.028], [0.202, 2.626, 14.281], [10.387, 0.167, 5.929], [2.803, 8.039, 6.308], [2.924, 4.26, 7.3], [8.989, 1.381, 11.316], [10.269, 0.291, 7.54], [5.035, 2.656, 22.406], [8.52, 0.94, 22.754], [6.17, 4.424, 23.827], [0.555, 4.397, 21.672], [1.895, 6.17, 24.804], [5.16, 6.189, 22.356], [9.53, 9.336, 16.313], [1.634, 6.179, 21.149], [2.387, 7.54, 17.673], [6.456, 3.456, 17.657], [7.718, 3.281, 15.987], [8.556, 7.88, 22.89], [9.58, 0.921, 24.582], [10.014, 10.0, 20.253], [9.268, 7.905, 18.748], [6.168, 0.923, 23.834], [8.366, 2.671, 24.928], [3.225, 7.922, 24.765], [7.058, 6.176, 23.209], [1.621, 9.195, 16.367], [2.249, 6.341, 19.281], [1.895, 9.667, 24.808], [4.157, 7.92, 22.936], [7.058, 2.672, 23.209], [4.71, 1.235, 19.27], [8.364, 6.165, 24.924], [3.042, 7.923, 21.187], [4.389, 7.045, 18.114], [10.102, 5.589, 19.706], [6.052, 5.382, 18.504], [9.582, 4.422, 24.569], [2.398, 3.386, 15.411], [8.315, 0.901, 20.61], [3.221, 0.919, 24.755], [0.144, 2.663, 23.866], [3.354, 4.808, 21.018], [7.058, 9.673, 23.212], [8.568, 4.402, 22.859], [2.639, 6.156, 22.978], [8.364, 9.667, 24.935], [0.143, 6.169, 23.868], [0.142, 9.667, 23.877], [6.168, 7.923, 23.836], [0.855, 4.416, 25.642], [4.182, 4.448, 22.915], [4.181, 0.851, 22.869], [8.989, 7.95, 20.833], [8.964, 4.311, 20.863], [4.047, 5.153, 19.192], [8.481, 3.636, 18.408], [9.58, 7.922, 24.578], [10.272, 9.627, 18.29], [3.223, 4.423, 24.754], [5.141, 9.643, 22.427], [5.003, 3.808, 16.313], [4.955, 3.24, 19.193], [3.706, 10.14, 17.862], [7.856, 6.224, 16.974], [9.661, 5.873, 17.828], [7.706, 9.476, 21.218], [0.855, 0.922, 25.651], [1.798, 9.538, 21.013], [7.901, 6.164, 21.14], [5.8, 1.612, 14.361], [0.455, 7.836, 21.385], [1.894, 2.668, 24.802], [0.854, 7.916, 25.649], [8.827, 0.74, 18.301], [9.309, 2.333, 17.007], [1.054, 0.836, 21.831], [6.366, 0.794, 20.103], [2.534, 2.773, 22.822], [4.356, 0.602, 12.464], [7.54, 2.834, 21.184], [5.361, 4.554, 12.0], [2.918, 4.61, 17.667], [1.615, 9.058, 18.964], [0.815, 0.997, 17.223], [6.141, 1.46, 17.605], [3.336, 2.063, 17.398], [0.629, 0.049, 14.455], [3.353, 0.507, 15.166], [6.162, 6.925, 17.294], [3.507, 0.45, 20.755], [2.592, 0.459, 16.746], [10.222, 0.869, 12.197], [1.17, 2.566, 21.362], [4.23, 4.997, 14.077], [6.65, 8.53, 17.841], [2.668, 9.676, 22.964], [9.931, 2.419, 20.57], [7.872, 1.447, 12.587], [3.959, 6.688, 14.231], [5.562, 6.976, 15.629], [7.116, 3.897, 13.505], [3.066, 6.894, 15.776], [7.39, 2.309, 14.192], [8.492, 1.158, 15.436], [7.316, 10.339, 16.831], [5.011, 10.124, 13.878], [10.286, 6.255, 12.453]]}, "structure_after_r2SCAN": {"cell_angstrom": [10.5, 10.5, 31.0], "elements": "O O Si O Si Si Si O O O O Si O O O O O O O Si O Si O Si O Si Si O O Si O Si O O O O O Si O O Si O Si Si O O Si O O O O Si Si O O O Si O Si O O O O O O O O Si O Si Si O O O O O Hf O O Hf Hf Hf O O Hf O O O O O Hf O O Hf Hf Hf Hf O O O O O Hf O Hf O O O Hf O O O O O O O Hf Hf Hf Hf Hf O Hf Hf O O O O O O Hf O O Hf O O O Hf O O Hf O O O O O Lu O O O O O O O W O W O W O O O O O W O O O W O Lu W O", "tags": "10101110010010010110101010010010010000111011101000000100111001110110001011212111111121122221121212111121122121122222111111212111111121111221111111111111111111111111111111111", "positions_angstrom": [[0.494, 7.527, 14.268], [4.858, 1.587, 7.818], [4.939, 6.777, 9.714], [4.294, 5.002, 6.896], [0.859, 0.964, 13.314], [3.561, 1.57, 11.761], [0.973, 6.209, 13.478], [9.667, 4.363, 6.3], [8.791, 8.791, 8.444], [4.025, 3.029, 12.04], [9.619, 6.216, 7.964], [8.195, 3.984, 6.921], [4.336, 5.759, 10.753], [8.882, 0.385, 5.349], [7.023, 5.058, 6.565], [8.493, 5.304, 10.631], [2.601, 3.229, 6.084], [2.281, 1.258, 12.703], [9.293, 2.846, 10.792], [2.325, 1.642, 6.185], [0.848, 4.889, 14.385], [7.65, 1.052, 6.195], [2.545, 6.39, 13.075], [9.894, 7.629, 8.7], [5.741, 6.654, 12.885], [5.708, 5.776, 7.153], [1.197, 8.036, 6.424], [6.5, 9.183, 12.802], [0.794, 8.129, 8.022], [0.125, 5.529, 6.87], [5.903, 7.861, 10.552], [8.999, 10.402, 8.45], [2.305, 1.253, 7.788], [0.295, 3.547, 16.525], [0.942, 1.291, 5.443], [7.701, 0.554, 7.747], [5.988, 5.991, 8.74], [3.509, 1.893, 8.695], [2.437, 1.876, 19.698], [8.152, 7.387, 12.078], [1.096, 3.491, 15.081], [0.524, 9.231, 5.572], [6.584, 7.75, 12.003], [0.48, 8.846, 15.155], [0.863, 6.352, 16.94], [8.339, 3.732, 8.518], [3.781, 3.206, 16.34], [3.242, 3.494, 8.705], [4.696, 9.592, 7.261], [5.389, 7.23, 6.491], [7.774, 2.646, 6.142], [4.857, 0.524, 6.56], [4.173, 8.086, 7.169], [6.704, 3.382, 10.59], [3.883, 7.493, 8.662], [3.593, 0.827, 5.576], [8.144, 3.804, 10.105], [4.06, 8.488, 13.613], [9.282, 6.501, 11.32], [1.544, 5.079, 7.53], [6.196, 0.616, 5.662], [5.876, 9.49, 15.381], [3.416, 1.254, 10.176], [10.058, 7.44, 10.278], [0.556, 6.672, 5.804], [8.952, 0.363, 10.011], [0.386, 2.224, 14.303], [10.387, 0.167, 5.929], [2.803, 8.039, 6.308], [2.924, 4.26, 7.3], [9.161, 1.326, 11.279], [10.269, 0.291, 7.54], [5.329, 1.958, 22.156], [8.811, 0.246, 22.531], [6.467, 3.719, 23.597], [0.843, 3.7, 21.427], [2.192, 5.466, 24.574], [5.456, 5.479, 22.103], [9.688, 8.912, 16.14], [1.881, 5.506, 20.956], [2.625, 6.989, 17.542], [6.734, 3.024, 17.537], [8.047, 2.96, 15.888], [8.846, 7.193, 22.67], [9.877, 0.217, 24.352], [10.28, 9.363, 20.058], [9.499, 7.33, 18.565], [6.465, 0.219, 23.604], [8.663, 1.967, 24.698], [3.522, 7.217, 24.535], [7.355, 5.472, 22.979], [1.736, 8.864, 16.279], [2.481, 5.742, 19.1], [2.192, 8.963, 24.577], [4.46, 7.213, 22.713], [7.355, 1.968, 22.979], [4.995, 0.744, 19.146], [8.661, 5.461, 24.694], [3.363, 7.246, 20.955], [4.674, 6.649, 18.017], [10.38, 5.097, 19.58], [6.323, 4.934, 18.354], [9.879, 3.717, 24.339], [2.663, 3.133, 15.17], [8.593, 0.226, 20.378], [3.518, 0.215, 24.525], [0.44, 1.959, 23.635], [3.583, 4.148, 20.798], [7.355, 8.969, 22.982], [8.872, 3.702, 22.627], [2.936, 5.473, 22.76], [8.66, 8.963, 24.704], [0.44, 5.465, 23.638], [0.439, 8.963, 23.647], [6.464, 7.219, 23.606], [1.152, 3.712, 25.411], [4.465, 3.744, 22.678], [4.494, 0.139, 22.646], [9.299, 7.268, 20.64], [9.274, 3.645, 20.616], [4.351, 4.706, 19.054], [8.787, 3.171, 18.323], [9.877, 7.217, 24.347], [10.503, 9.01, 18.097], [3.52, 3.719, 24.523], [5.446, 8.929, 22.207], [5.354, 3.328, 16.102], [5.216, 2.777, 19.017], [3.914, 9.838, 17.754], [8.097, 5.765, 16.818], [9.893, 5.344, 17.675], [7.992, 8.787, 20.989], [1.152, 0.217, 25.421], [2.122, 8.87, 20.818], [8.175, 5.48, 20.949], [6.014, 1.282, 14.336], [0.766, 7.214, 21.211], [2.191, 1.964, 24.572], [1.151, 7.212, 25.419], [9.078, 0.202, 18.152], [9.636, 1.825, 16.875], [1.354, 0.16, 21.63], [6.615, 0.155, 19.933], [2.82, 2.11, 22.592], [4.572, 0.427, 12.37], [7.85, 2.158, 20.962], [5.477, 4.406, 11.9], [3.345, 4.342, 17.371], [1.883, 8.484, 18.779], [1.011, 0.685, 17.06], [6.417, 1.033, 17.487], [3.509, 1.757, 17.121], [0.744, -0.361, 14.233], [3.452, 0.13, 15.006], [6.421, 6.517, 17.157], [3.828, -0.187, 20.605], [2.781, 0.126, 16.632], [10.465, 0.772, 12.015], [1.48, 1.873, 21.121], [4.469, 4.768, 14.017], [6.96, 8.11, 17.695], [2.982, 8.973, 22.749], [10.247, 1.741, 20.34], [8.121, 1.298, 12.585], [4.146, 6.459, 14.061], [5.805, 6.642, 15.512], [7.168, 3.657, 13.491], [3.308, 6.73, 15.615], [7.55, 2.097, 14.172], [8.69, 0.786, 15.351], [7.535, 9.91, 16.615], [5.124, 9.889, 13.799], [10.439, 5.962, 12.294]]}, "run_times": ["melt and quench of 2 cells with the learned potential PET-MAD, 64 runs (173 atoms): 2,756 to 6,761 s each on 4 vCPUs (AMD EPYC, Intel Xeon).", "r²SCAN relaxation, 127 runs (173 atoms): 136 to 1,190 s each on 16 vCPUs (AMD EPYC, Intel Xeon).", "HSE06 single point, 4 runs (173 atoms): 491 to 932 s each on 16 vCPUs (AMD EPYC, Intel Xeon)."]}